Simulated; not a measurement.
{"formula": "GdBi4O8", "space_group": "Cm", "property": "electronic permittivity and Born charges", "method": {"name": "HSE06 perturbation theory, with the ions held, on the structure from r²SCAN, in its magnetic order and averaged over that order's domains", "program": "dft", "known_error": "In our tests of HSE06 on 15 magnetic insulators, beside four in which it gave no value or didn't finish, the electronic permittivity was typically 6% from the measured one, and no crystal's mean error was much over 10%, except in two compounds of Eu, whose values were 20 and 51% too high."}, "notes": ["HSE06, or a U, can also open a gap in a crystal that is really a metal, and an insulator's response then doesn't apply to it.", "The structure's stability wasn't tested in HSE06.", "The remaining notes are on the crystal's structure and ground state.", "The ground state's two gaps alone don't show whether spin–orbit coupling has inverted the bands.", "Without a U, r²SCAN can turn an insulating oxide or halide with moments into a metal.", "r²SCAN can choose the wrong magnetic order in a metal."], "caution": "Some of these results are doubtful; see the notes after them.", "values": {"electronic_permittivity": null, "refractive_index": null, "principal_refractive_indices": null, "birefringence": null, "reflectance_below_the_gap": null, "electronic_polarisability_Å3_per_formula_unit": null, "electronic_permittivity_tensor": null, "born_charges_e": null}, "structure": {"cell": {"a": 13.499, "b": 3.713, "c": 9.882, "beta": 120.76}, "sites": [["Gd", "2a", 0, 0, 0], ["Bi", "2a", 0.1596, 0, 0.745], ["Bi", "2a", 0.3866, 0, 0.6293], ["Bi", "2a", 0.5451, 0, 0.359], ["Bi", "2a", 0.7721, 0, 0.1842], ["O", "2a", 0.1568, 0, 0.5128], ["O", "2a", 0.1887, 0, 0.0297], ["O", "2a", 0.3491, 0, 0.3372], ["O", "2a", 0.3925, 0, 0.8593], ["O", "2a", 0.5654, 0, 0.6393], ["O", "2a", 0.6041, 0, 0.1789], ["O", "2a", 0.9311, 0, 0.1724], ["O", "2a", 0.9808, 0, 0.7396]], "relaxed_in": "r²SCAN", "starting_structure": "a calculated one from the Materials Project"}, "ground_state": {"method": "r²SCAN", "program": "dft", "energy_above_hull_meV_per_atom": 111, "magnetic_order": "antiferromagnetic", "kind_of_order_is_decided_in_this_method": false}, "notes_on_the_results": {"notes": ["The numbers that follow are only as calculated, and are too unsure to count as results. The response to a field didn't converge with the k-points of our usual mesh, and a run on a finer one gave no result.", "Electronic permittivity ε∞, with the ions held: 25.97 along b, and from 5.16 to 5.55 in the plane of a and c, with a mean of 12.23. Well below the gap and above the vibrations, the mean gives a refractive index of 3.497, and the birefringence is 2.825.", "Born charges in e, as means over directions, with their range over an element's sites: Gd +4.05, Bi +4.09 to +5.08, O −2.96 to −2.57.", "The crystal has no gap in r²SCAN, and a separate run found one of 0.59 eV in HSE06. Spin–orbit coupling, which is left out, may narrow or close this gap. In our tests on 266 insulators with bismuth, it took 0.45 eV off the gap in the median, and up to 1.7.", "Where the gap without exact exchange is narrow or closed, as it is here, HSE06's electronic permittivity can be far off.", "Spin–orbit coupling may invert the bands, and these values, which leave it out, could then be far off.", "The remaining notes are on the crystal's structure and ground state.", "The magnetic order is undecided, since the lowest states are too close to rank with confidence."]}, "run_times": {"this_property": ["HSE06 single point (26 atoms, 18 k-points, spin-polarised): 2.2 min on 16 vCPUs (Intel Xeon).", "HSE06 DFPT permittivity and Born charges with their ground state (26 atoms, 18 k-points, spin-polarised): 47 min on 32 vCPUs (Intel Xeon).", "PBEsol single point, 3 runs (26 atoms, spin-polarised): from 9 s (30 k-points) to 89 s (245 k-points) on 16 vCPUs, summing to 2.7 min.", "PBEsol single point with band energies, 3 runs (26 atoms, 245 k-points, spin-polarised): from 51 s (bands at 29 k-points) to 2.4 min (bands at 15 k-points) on 16 vCPUs, summing to 5.5 min.", "HSE06 DFPT permittivity and Born charges with their ground state, unfinished (26 atoms, 80 k-points, spin-polarised): 20 h on 32 vCPUs (Intel Xeon).", "Together these used 668 vCPU-hours."]}}